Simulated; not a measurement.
{"formula": "Sc2ZrNi3Al3", "space_group": "Amm2", "property": "electric field gradients and quadrupole couplings", "method": {"name": "r²SCAN", "program": "our DFT code", "known_error": "In our tests on 74 crystals, 83 quadrupole couplings of various elements lay typically 10% from the measured ones, and within 25% four times in five, though small ones can be far off."}, "notes": ["The gradients are for atoms at rest. Vzz is the tensor's principal value of largest size. A coupling is the size of eQVzz/h, for the isotope's tabulated quadrupole moment Q (Stone, IAEA, INDC(NDS)-0833, 2021). A site's number counts its element's sites in the structure's order."], "caution": "Some of these results are doubtful; see the notes after them.", "structure": {"cell": {"a": 3.447, "b": 11.936, "c": 6.888}, "sites": [["Sc", "4d", 0, 0.2059, 0], ["Zr", "2a", 0, 0, 0.3796], ["Ni", "2a", 0, 0, 0.7913], ["Ni", "4e", 0.5, 0.1648, 0.2962], ["Al", "2b", 0.5, 0, 0.0402], ["Al", "4e", 0.5, 0.1254, 0.6699]], "relaxed_in": "r²SCAN", "starting_structure": "a calculated one from the Open Quantum Materials Database"}, "values": {"sites": {"Sc": {"Vzz_1e21_V_per_m2": 1.28, "asymmetry": 0.08, "isotope": "45Sc", "quadrupole_coupling_size_MHz": 6.79, "highest_NQR_line_MHz": 1.45}, "Zr": {"Vzz_1e21_V_per_m2": -3.85, "asymmetry": 0.71, "isotope": "91Zr", "quadrupole_coupling_size_MHz": 16.4, "highest_NQR_line_MHz": 4.54}, "Ni1": {"Vzz_1e21_V_per_m2": 3.51, "asymmetry": 0.06, "isotope": "61Ni", "quadrupole_coupling_size_MHz": 13.7, "highest_NQR_line_MHz": 6.87}, "Ni2": {"Vzz_1e21_V_per_m2": 7.51, "asymmetry": 0.12, "isotope": "61Ni", "quadrupole_coupling_size_MHz": 29.4, "highest_NQR_line_MHz": 14.8}, "Al1": {"Vzz_1e21_V_per_m2": 0.69, "asymmetry": 0.81, "Vzz_axis": "along a", "isotope": "27Al", "quadrupole_coupling_size_MHz": 2.45, "highest_NQR_line_MHz": 0.669}, "Al2": {"Vzz_1e21_V_per_m2": 0.79, "asymmetry": 0.66, "Vzz_axis": "along a", "isotope": "27Al", "quadrupole_coupling_size_MHz": 2.82, "highest_NQR_line_MHz": 0.788}}}, "ground_state": {"method": "r²SCAN", "program": "our DFT code", "energy_above_hull_meV_per_atom": 3, "magnetic_order": "none"}, "notes_on_the_results": {"notes": ["By Löwdin's projections, Al1's p orbital along the axis of Vzz holds 0.84 electrons, and the two across it 0.89 each on average; Al2's p orbital along the axis of Vzz holds 0.83 electrons, and the two across it 0.90 each on average. These counts move charge from anions to cations, so they compare only between sites with like neighbours, and to about 0.03 electron. In our tests an imbalance of under 0.2 electron followed the gradient poorly.", "The gradient at Ni1 and Ni2 is less sure than the known error says. In our repeats of gradients over 0.3 × 10²¹ V/m² that passed our other checks, our DFT code's and VASP's sizes differed by over a quarter at 17 of 48 sites of Ni and 12 of 44 of Ir, against 4% of all others.", "At Sc, Zr, Ni1 and Ni2, a coarser mesh of k-points may change the gradient by up to a quarter, or by 0.04 × 10²¹ V/m² where it is small.", "Where the asymmetry is near 1, Vzz's sign and axis say little."]}, "run_times": {"this_property": ["Our DFT code, r²SCAN single point with electric field gradients, 2 runs (9 atoms): 17 s (1,344 k-points) and 37 s (2,880 k-points) on 16 vCPUs (AMD EPYC).", "Our DFT code, r²SCAN single point (9 atoms, 600 k-points): 45 s on 4 vCPUs (AMD EPYC).", "Together these used 17 vCPU-minutes."]}}